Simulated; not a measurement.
{"formula": "MgCoP", "space_group": "P4/nmm", "property": "relaxed structure and formation energy", "method": {"name": "r²SCAN", "program": "dft", "known_error": "On magnetic metals in our tests, it missed measured formation enthalpies by 0.08 eV per atom and volumes by 2% on average. Its competing phases and elements may have used any of our builds. Put on one zero, their energies agreed within 0.13 meV per atom in nine of ten, but about one magnetic run in fifty ended in another state."}, "notes": ["A learned potential took the relaxation's first steps, and DFT finished it. No distortion of lower symmetry was looked for, except any that an order of spins or orbitals brings, so the crystal may be unstable against one.", "The hull is built from a list of measured and predicted phases of these elements, in the same method. Most of those were relaxed by a learned potential and then loosely by DFT, which in a few left the potential's cell as it was.", "In our tests the cohesive energies of 22 transition metals missed by 0.4 eV per atom on average, and a compound carries its elements' errors in proportion.", "The states at the Fermi level are averaged over about 0.1 eV.", "The formation energy is relative to hcp Mg, ferromagnetic fcc Co (lower in r²SCAN than its usual form) and black P (measured enthalpies usually start from red P or else from white P, which lies higher).", "r²SCAN puts the magnetic metals Cr, Fe and Co too low in energy beside many of their compounds, so one that has been made can seem unstable, most of all where that element is among its competing phases. In our tests, the formation energies of CoSb, Co₂P, Zr₂Co, HfCo₂, FeGe, FeSi and Cr₃Si lay about 0.1 to 0.2 eV per atom above measured ones, but those of Pt's alloys with Cr or Fe (CrPt₃, FePt, FePt₃ and Fe₃Pt) lay about as far below.", "r²SCAN can give a metal moments that are too large, or that the real one lacks, and can choose the wrong order."], "values": {"formation_energy_eV_per_atom": -0.562, "energy_above_hull_meV_per_atom": 59, "cohesive_energy_eV_per_atom": 3.84, "band_gap_eV": 0.0, "states_at_fermi_level_per_eV_per_atom": 0.42, "unenhanced_sommerfeld_coefficient_mJ_per_K2_per_mol_of_atoms": 0.98, "density_g_per_cm3": 4.59, "volume_Å3_per_atom": 13.79, "magnetic_order": "antiferromagnetic", "kind_of_order_is_decided_in_this_method": true, "net_moment_μB_per_formula_unit": 0.0, "dimensions_of_bonding": 3, "is_polar": false, "nearest_neighbours_Å": {"Co–P": 2.26, "Mg–P": 2.64}, "neighbours": {"Mg": "5 P (1 at 2.64 and 4 at 2.75 Å) and 4 Co at 2.69 Å [1 more P at 3.17 Å]", "Co": "4 P at 2.26 Å, 4 Co at 2.67 Å and 4 Mg at 2.69 Å [CoP₄ tetrahedron]", "P": "4 Co at 2.26 Å and 5 Mg (1 at 2.64 and 4 at 2.75 Å)"}, "shortest_distances_of_other_pairs_Å": {"Mg–Mg": 3.32}, "lowest_mixture_of_other_formulas": [{"formula": "Mg3P2", "space_group": "Ia-3", "share_of_atoms": 0.49, "formation_energy_eV_per_atom": -0.824, "structure_is_from": "the Materials Project"}, {"formula": "Mg2Co12P7", "space_group": "P-6", "share_of_atoms": 0.412, "formation_energy_eV_per_atom": -0.528, "structure_is_from": "the Materials Project"}, {"formula": "Co", "share_of_atoms": 0.098}], "energy_above_that_mixture_meV_per_atom": 59}, "structure": {"origin_choice": 2, "cell": {"a": 3.772, "c": 5.812}, "sites": [["Mg", "2c", 0.25, 0.25, 0.3301], ["Co", "2a", 0.75, 0.25, 0], ["P", "2c", 0.25, 0.25, 0.7847]], "relaxed_in": "r²SCAN", "before_relaxation": {"source": "a calculated one from the Alexandria database", "space_group": "P4/nmm", "origin_choice": 2, "cell": {"a": 3.77, "c": 5.899}, "sites": [["Mg", "2c", 0.25, 0.25, 0.3338], ["Co", "2a", 0.75, 0.25, 0], ["P", "2c", 0.25, 0.25, 0.783]]}}, "notes_on_the_results": {"notes": ["Through its 5 P, Mg shares edges with 8 Mg and 4 Co, and corners with 4 Mg (Mg–P–Mg 152°) and 12 Co. Through its 4 P, Co shares edges with 4 Mg and 4 Co, and corners with 12 Mg and 4 Co (Co–P–Co 113°).", "Another structure of this formula, one from OQMD in space group Pnma, lies 6 meV per atom below the crystal. That structure has a formation energy of −0.568 eV per atom and 13.0 Å³ per atom, and is listed with 12 atoms in its primitive cell. On its own mesh of k-points, that structure's gap is zero in r²SCAN (a full calculation may find another magnetic order, and a gap that differs by about 1 eV)."]}, "run_times": {"relaxation_and_ground_state": ["The learned potential PET-OMat, first guess at the structure, which DFT may not use (6 atoms): 12 s on 4 vCPUs (AMD EPYC).", "r²SCAN single point, 9 runs: from 5 s (6 atoms, 100 k-points, spin-polarised) to 16 s (6 atoms, 1,210 k-points, spin-polarised) on 4 vCPUs, summing to 98 s.", "r²SCAN single point, 8 runs (spin-polarised): from 8 s (12 atoms, 588 k-points) to 17 s (12 atoms, 560 k-points) on 16 vCPUs, summing to 96 s.", "r²SCAN relaxation, 4 runs (spin-polarised): from 6 s (6 atoms, 490 k-points, 5 steps) to 14 s (12 atoms, 250 k-points, 6 steps) on 16 vCPUs, summing to 42 s.", "r²SCAN single point (6 atoms, 512 k-points, spin-polarised, light settings): 41 s on 4 vCPUs (Intel Xeon).", "r²SCAN single point with band energies (12 atoms, 588 k-points, bands at 126 k-points, spin-polarised): 12 s on 16 vCPUs (AMD EPYC).", "Together these used 50 vCPU-minutes."]}}